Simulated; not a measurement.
{"formula": "Rb2Bi2(SeO3)3F2", "space_group": "Cm", "property": "point defect", "of": {"defect": "Sn on Bi's site", "site": ["Bi", "2a", 0.7115, 0, 0.1821]}, "method": {"name": "r²SCAN supercell at one k-point, searched from several starting structures in PBEsol, relaxed in VASP, given its energies by single points in our DFT code, corrected for its size, and set against HSE06's band edges", "program": "VASP 6.6.1 for the supercells' structures, with our DFT code for their energies, our DFT code for the band edges and the permittivity, and pydefect 0.10.1 for the correction", "known_error": "Twenty donors' levels were 0.15 eV from measured ones on average, but the seven deeper than 0.1 eV were 0.4 off and the worst 1.4; formation energies were 0.5 eV off for Schottky and Frenkel pairs, nearly all in halides, and a like calculation of neutral oxygen vacancies was 0.8 eV off. All those tests but the oxygen vacancies' had VASP's energies for the supercells, and not our DFT code's. The cells weren't relaxed again in our DFT code, which would usually change the energies only slightly."}, "notes": ["Only the nearest neighbours are listed, so longer bonds may be left out. In such a compound of Bi, HSE06's gap may be too wide as well as too narrow, and the levels' depths err with it. The edges' error also passes into the formation energies of charged states, and of those with a shallow or localised carrier.", "The remaining notes are on the crystal's structure and ground state.", "With spin–orbit coupling a gap in r²SCAN is usually too narrow, so it needn't be nearer the real one than the gap without."], "values": {"host_band_gap_eV": 4.53, "stable_charges": [1, -1], "transition_levels": [{"charges": "+1/-1", "above_valence_band_eV": 2.54, "below_conduction_band_eV": 1.99}], "formation_energy_with_fermi_level_at_valence_band_top_eV": {"+1": -1.5, "0": 1.67, "-1": 3.59}, "formation_energy_with_fermi_level_in_mid_gap_eV": 0.77, "growth_for_these_energies": {"favours_the_defect": "most", "chemical_potentials_from_elements_at_0_K_eV": {"Sn": -3.29, "Bi": -2.3}, "in_equilibrium_with": ["elemental Se", "solid SnO₂ from the Materials Project", "solid Rb₂SnF₆ from the Materials Project", "solid Rb₂Se₂O₅ from Alexandria", "solid Sn(SeO₃)₂ from the Materials Project"]}}, "structure": {"cell": {"a": 13.189, "b": 5.971, "c": 7.719, "beta": 92.91}, "sites": [["Rb", "2a", 0, 0, 0], ["Rb", "2a", 0.4246, 0, 0.3419], ["Bi", "2a", 0.1151, 0, 0.5226], ["Bi", "2a", 0.7115, 0, 0.1821], ["Se", "2a", 0.3088, 0, 0.8973], ["Se", "2a", 0.6117, 0, 0.7498], ["Se", "2a", 0.8432, 0, 0.5623], ["O", "2a", 0.1878, 0, 0.8135], ["O", "2a", 0.5843, 0, 0.9635], ["O", "2a", 0.9415, 0, 0.4246], ["O", "4b", 0.0378, 0.2849, 0.6683], ["O", "4b", 0.2723, 0.2842, 0.4775], ["O", "4b", 0.3092, 0.2237, 0.0357], ["F", "4b", 0.0973, 0.2522, 0.2669]], "relaxed_in": "r²SCAN", "starting_structure": "a measured one from the Crystallography Open Database"}, "ground_state": {"method": "r²SCAN", "program": "our DFT code", "energy_above_hull_meV_per_atom": 0, "magnetic_order": "none"}, "notes_on_the_results": {"notes": ["Charges from +1 to −1 were calculated, in a supercell of 54 atoms whose images lie 9.8 Å apart. There, at one mean-value k-point, away from Γ, VASP relaxed ten defect structures with PBEsol, and then, with r²SCAN, the best at each charge that the defect held. A relaxation stops, often at its first step in the second functional, once it is predicted to gain under 4 meV more in the first or 8 meV in the second, and that gain is counted. One that runs out of steps may have up to 50 meV left. The size correction (after Kumagai and Oba) uses a static permittivity of 11 to 39 by axis. Of two sites it is on the one that is lowest at a charge of −1, by 0.19 eV in PBEsol. Its other charges were started only there, and on another site its levels may differ.", "Aligned by the mean electrostatic potential, HSE06's valence-band top lies 0.51 eV below r²SCAN's, and its conduction-band bottom 0.27 eV above r²SCAN's, whose gap is 3.75 eV with the supercell's settings. These values leave out spin–orbit coupling, which narrows the ground state's gap by 0.69 eV. Unless it is said below, a deep level stays put while those edges move, so its depth changes by that edge's shift.", "The formation energies and levels are from single points in our DFT code with r²SCAN, at the same k-point, on the structures that VASP relaxed: the perfect cell's and the defect's at charges of +1, 0 and −1. The elements' energies are our DFT code's too, as the chemical potentials are. The structures, the spins and the orbitals that decide which states count are VASP's. So are r²SCAN's own gap and band edges above.", "The level (+1/−1) takes more than one electron at once (negative U), and there the charge 0 lies 0.62 eV higher.", "At a charge of −1, it has 2 F at 2.22 Å and 3 O at 2.31 to 2.61 Å, where Bi had 2 F at 2.23 Å and 5 O at 2.32 to 2.71 Å (of which 2 O are now 2.97 Å away). At a charge of +1, it has 2 F at 2.03 Å and 4 O at 2.08 Å, where Bi had 2 F at 2.23 Å and 5 O at 2.32 to 2.71 Å (of which 1 O is now 3.66 Å away), and lies 0.3 Å off the site, and 2 O atoms have moved 0.7 to 0.8 Å off their sites.", "F₂ and O₂ are taken as no richer than at 1000 K and 1 bar, and all else is at 0 K. With the Fermi level less than 1.50 eV above the valence-band top, or less than 0.94 eV below the conduction-band bottom, its energy is below zero, so it would form until it had pushed the Fermi level back.", "The remaining notes are on the crystal's structure and ground state.", "Without spin–orbit coupling, a wide gap in r²SCAN of an oxide of Bi is typically within about 10% of the measured edge of absorption."]}, "run_times": {"this_property": ["Our DFT code, r²SCAN single point, 5 runs: from 13 s (18 atoms, 36 k-points) to 27 s (54 atoms, 1 k-point, spin-polarised) on 4 vCPUs, summing to 1.7 min.", "Our DFT code, HSE06 single point with band energies (18 atoms, 30 k-points, bands at 3 k-points): 82 s on 16 vCPUs (AMD EPYC).", "Our DFT code, r²SCAN single point with band energies (18 atoms, 75 k-points, bands at 4 k-points): 53 s on 4 vCPUs (Intel Xeon).", "Our DFT code, r²SCAN DFPT Γ-point phonons, permittivity and Born charges with their ground state (18 atoms, 36 k-points, further k-points of its own for the field's response): 70 s on 16 vCPUs (AMD EPYC).", "pydefect, finite-size charge corrections, 9 runs: 2 to 3 s each on 4 vCPUs, summing to 21 s.", "Its runs, timed or not, include those on the perfect crystal, and any on an element, but not those behind its hull of competing phases."]}}